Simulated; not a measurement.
{"formula": "NiPd5Se", "space_group": "P4/mmm", "property": "electric field gradients and quadrupole couplings", "method": {"name": "r²SCAN", "program": "our DFT code", "known_error": "These runs use our DFT code's usual PAW data, as the ground state did."}, "notes": ["The gradients are for atoms at rest. Vzz is the tensor's principal value of largest size. A coupling is the size of eQVzz/h, for the isotope's tabulated quadrupole moment Q (Stone, IAEA, INDC(NDS)-0833, 2021). A site's number counts its element's sites in the structure's order.", "The remaining notes are on the crystal's structure and ground state.", "r²SCAN can give a metal moments that are too large, or that the real one lacks, and can choose the wrong order."], "caution": "Some of these results are doubtful; see the notes after them.", "structure": {"cell": {"a": 3.941, "c": 7.016}, "sites": [["Ni", "1a", 0, 0, 0], ["Pd", "1c", 0.5, 0.5, 0], ["Pd", "4i", 0, 0.5, 0.2682], ["Se", "1d", 0.5, 0.5, 0.5]], "relaxed_in": "r²SCAN", "starting_structure": "a calculated one from the Alexandria database"}, "values": {"sites": {"Ni": {"Vzz_1e21_V_per_m2": 4.27, "asymmetry": 0.43, "Vzz_axis": "at right angles to c", "isotope": "61Ni", "quadrupole_coupling_size_MHz": 16.7, "highest_NQR_line_MHz": 8.61}, "Pd1": {"Vzz_1e21_V_per_m2": null}, "Pd2": {"Vzz_1e21_V_per_m2": null}, "Se": {"Vzz_1e21_V_per_m2": -0.84, "asymmetry": 0.19}}}, "ground_state": {"method": "r²SCAN", "program": "our DFT code", "energy_above_hull_meV_per_atom": 39, "magnetic_order": "antiferromagnetic", "kind_of_order_is_decided_in_this_method": false}, "notes_on_the_results": {"notes": ["In 10²¹ V/m², Vzz comes out as −1.77 (asymmetry 0.36) at Pd1 and −2.88 (asymmetry 0.94) at Pd2. That isn't given as a value, since it's what is left of large parts that cancel, on which our codes have disagreed.", "At Ni, a coarser mesh of k-points changes the gradient by 6%.", "The gradient at Ni is less sure than the known error says. In our repeats of gradients over 0.3 × 10²¹ V/m² that passed our other checks, our DFT code's and VASP's sizes differed by over a quarter at 17 of 48 sites of Ni, against 4% of the sites of most other elements.", "At Se, a coarser mesh of k-points may change the gradient by up to a quarter, or by 0.04 × 10²¹ V/m² where it is small.", "The gradients are those of the magnetic state, whose order, uneven filling of the orbitals or slight distortion can give a site a gradient or an asymmetry that the structure's symmetry forbids. Where it makes a site's atoms differ, the largest is given. Vzz runs from −2.88 to +2.82 at Pd2. An NQR line leaves out the hyperfine field of that order, which would split it.", "Where the asymmetry is near 1, Vzz's sign and axis say little.", "The remaining notes are on the crystal's structure and ground state.", "The magnetic order is undecided, since the lowest states are too close to rank with confidence.", "In its magnetic order, a distortion strains the crystal by up to 0.7% and shifts atoms by up to 0.02 Å, which is averaged out in the structure that is given."]}, "run_times": {"this_property": ["Our DFT code, r²SCAN single point with electric field gradients (14 atoms, 896 k-points, spin-polarised): 1.7 min on 16 vCPUs (Intel Xeon).", "Our DFT code, r²SCAN single point with electric field gradients on a coarser k-mesh as a check (14 atoms, 400 k-points, spin-polarised): 2.3 min on 16 vCPUs (Intel Xeon).", "Together these used 64 vCPU-minutes."]}}